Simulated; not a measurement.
{"formula": "Au7GaAl2", "space_group": "C2/c", "property": "Mössbauer parameters", "of": {"nucleus": "197Au"}, "method": {"name": "r²SCAN", "program": "dft", "known_error": "Those of linear gold(I) were 11 to 38% too small, and those of square-planar gold(III) up to 1.9 mm/s off, most of all where the measured one is near zero."}, "notes": ["Spin–orbit coupling is left out, which can move the gradients at and beside Au. In our tests it moved some heavy elements' by next to nothing, and Bi's in Bi₂Se₃ by over half.", "Where the asymmetry is near 1, the signs and Vzz's axis say little."], "values": {"sites": {"Au1": {"isomer_shift_mm_per_s": null, "quadrupole_splitting_mm_per_s": 2.1, "Vzz_1e21_V_per_m2": 18.4, "asymmetry": 0.69, "Vzz_axis": "at 90° to its shortest bond (to Ga)"}, "Au2": {"isomer_shift_mm_per_s": null, "quadrupole_splitting_mm_per_s": 2.04, "Vzz_1e21_V_per_m2": 17.9, "asymmetry": 0.7, "Vzz_axis": "at 42° to its shortest bond (to Al)"}, "Au3": {"isomer_shift_mm_per_s": null, "quadrupole_splitting_mm_per_s": 1.72, "Vzz_1e21_V_per_m2": 14.7, "asymmetry": 0.82, "Vzz_axis": "at 73° to its shortest bond (to Al)"}, "Au4": {"isomer_shift_mm_per_s": null, "quadrupole_splitting_mm_per_s": 2.3, "Vzz_1e21_V_per_m2": 18.8, "asymmetry": 1.0}}}, "structure": {"cell": {"a": 13.36, "b": 5.373, "c": 10.696, "beta": 114.65}, "sites": [["Au", "4e", 0, 0.0885, 0.25], ["Au", "8f", 0.0917, 0.3125, 0.5745], ["Au", "8f", 0.1305, 0.1941, 0.9959], ["Au", "8f", 0.1938, 0.3805, 0.3599], ["Ga", "4e", 0, 0.5836, 0.25], ["Al", "8f", 0.2076, 0.0793, 0.8044]], "relaxed_in": "r²SCAN", "starting_structure": "a calculated one from the Alexandria database"}, "ground_state": {"method": "r²SCAN", "program": "dft", "energy_above_hull_meV_per_atom": 55, "magnetic_order": "none"}, "notes_on_the_results": {"notes": ["The parameters are for atoms at rest. Velocities are for the γ ray of 77.3 keV. The splitting has the sign of eQVzz, for the ground level's tabulated quadrupole moment Q of +547 mb (Stone, IAEA, INDC(NDS)-0833, 2021). A site's number counts its element's sites in the structure's order.", "At Au1 the isomer shift comes out as +1.62 mm/s.", "At Au2 the isomer shift comes out as +1.37 mm/s.", "At Au3 the isomer shift comes out as +1.63 mm/s.", "At Au4 the isomer shift comes out as +2.45 mm/s.", "At Au4 the asymmetry is so near 1 that the quadrupole splitting and Vzz have no sign.", "By Löwdin's projections in the DFT code, Au1's d orbitals hold 9.67 electrons, and dxy + dx²−y² − (dxz + dyz)/2 − dz² is −0.11, with z along the axis of Vzz; Au2's d orbitals hold 9.69 electrons, and dxy + dx²−y² − (dxz + dyz)/2 − dz² is +0.01, with z along the axis of Vzz; Au4's d orbitals hold 9.64 electrons, and dxy + dx²−y² − (dxz + dyz)/2 − dz² is −0.05, with z along the axis of Vzz. These counts move charge from anions to cations, so they compare only between sites with like neighbours, and to about 0.03 electron. A positive imbalance makes Vzz more positive, but uneven p orbitals, which aren't counted, often outweigh it.", "The isomer shift is against a source in Pt, from the density at the nucleus by a straight line that is fitted to the measured shifts of 12 sites. It misses those by nearly a fifth of their range, so the shift isn't given as a value."]}, "run_times": {"this_property": ["r²SCAN single point with electric field gradients (20 atoms, 576 k-points): 56 s on 16 vCPUs (Intel Xeon).", "r²SCAN single point with electric field gradients on a coarser k-mesh as a check (20 atoms, 240 k-points): 85 s on 4 vCPUs (Intel Xeon).", "r²SCAN single point (20 atoms, 240 k-points): 17 s on 16 vCPUs (AMD EPYC).", "Together these used 25 vCPU-minutes."]}}